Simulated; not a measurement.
{"series": "On GaF₃(01-12) at its fivefold site, one Ga atom takes one tfac after another", "what_changes": "their number", "about": "These values are gathered from the members' own records, and the series may have further members that aren't given here. A pair of members is compared in the methods that have both. The methods disagree on it if two put it in opposite orders, each by more than any stated margin, and it's otherwise too close to tell if one is within that margin. Signs are counted likewise. A percentage is null where the mean size is within the margin. Agreement between methods doesn't show that they're right.", "quantities": [{"quantity": "the energy to take up the last ligand from its acid, in eV", "methods_and_checks": ["A model of a step in thermal atomic layer etching. Materials and reagents are varied systematically, so this pair needn't be a known or workable etch. Each value is the energy of its equation's right side less the left, so a large positive one is a very unfavourable step. What isn't in square brackets is a gas. Each gas is the one written molecule, though some would condense or form dimers, as those of Al and Ga do strongly. Plane-wave PAW DFT, with no zero-point terms. Learned potentials proposed the structures, r²SCAN+rVV10 converged them, and any other method is a single point on those. RPBE has no dispersion term, so can put a state that dispersion binds, as it does a large adsorbed molecule, far too high. This sort missed our check against the temperatures at which chlorosilanes and TiCl₄ begin to etch fluoride powders, which tests only an order. Over 17 cases, the energy of an atom's whole removal from one flat face in r²SCAN+rVV10 put 28 of 38 like pairs (74%) in the measured order, where the mark was 75% and chance gives 50%. Those cases rest on seven slabs, and no other ligand or sort of surface was tested. With two or more ligands on the atom, one search alone can miss a far lower form. "], "members": [{"member": "1", "note": "[surface] + Htfac → [Ga with 1 tfac] + HF. tfac is trifluoroacetylacetonate.", "r²SCAN+rVV10": -1.23, "HSE06-D3(BJ)": -0.96, "rev-vdW-DF2": -0.81, "RPBE": 0.42, "ωB97M-V": -1.26}, {"member": "2", "note": "[Ga with 1 tfac] + Htfac → [Ga with 2 tfac] + HF. tfac is trifluoroacetylacetonate. By a learned potential, the surface with 2 tfac on its Ga atom and 2 F fewer is metastable by about 1.4 eV.", "r²SCAN+rVV10": 0.52, "HSE06-D3(BJ)": 0.61, "rev-vdW-DF2": 0.6, "RPBE": 1.78, "ωB97M-V": 0.41}, {"member": "3", "note": "[Ga with 2 tfac] + Htfac → [Ga with 3 tfac] + HF. tfac is trifluoroacetylacetonate. By a learned potential, the surface with 3 tfac on its Ga atom and 3 F fewer is metastable by about 3.4 eV.", "r²SCAN+rVV10": 1.02, "HSE06-D3(BJ)": 1.08, "rev-vdW-DF2": 1.05, "RPBE": 1.62, "ωB97M-V": 0.88}], "agreement": {"margin": 0.03, "all methods but RPBE": {"on_each_member's_sign": {"agree": 3, "disagree": 0}, "on_each_pair's_order": {"agree": 3, "disagree": 0}}, "all methods": {"on_each_member's_sign": {"agree": 2, "disagree": 1}, "on_each_pair's_order": {"agree": 2, "disagree": 1}}, "HSE06-D3(BJ) against r²SCAN+rVV10": {"on_each_member's_sign": {"agree": 3, "disagree": 0}, "on_each_pair's_order": {"agree": 3, "disagree": 0}, "mean_difference": 0.14, "mean_absolute_difference_as_percent_of_the_mean_size": 15.2, "mean_absolute_difference_in_changes_between_members_as_percent_of_their_mean_size": 9.3}, "rev-vdW-DF2 against r²SCAN+rVV10": {"on_each_member's_sign": {"agree": 3, "disagree": 0}, "on_each_pair's_order": {"agree": 3, "disagree": 0}, "mean_difference": 0.177, "mean_absolute_difference_as_percent_of_the_mean_size": 19.1, "mean_absolute_difference_in_changes_between_members_as_percent_of_their_mean_size": 17.3}, "ωB97M-V against r²SCAN+rVV10": {"on_each_member's_sign": {"agree": 3, "disagree": 0}, "on_each_pair's_order": {"agree": 3, "disagree": 0}, "mean_difference": -0.0933, "mean_absolute_difference_as_percent_of_the_mean_size": 10.1, "mean_absolute_difference_in_changes_between_members_as_percent_of_their_mean_size": 4.9}, "RPBE against r²SCAN+rVV10": {"on_each_member's_sign": {"agree": 2, "disagree": 1}, "on_each_pair's_order": {"agree": 2, "disagree": 1}, "mean_difference": 1.17, "mean_absolute_difference_as_percent_of_the_mean_size": 126.7, "mean_absolute_difference_in_changes_between_members_as_percent_of_their_mean_size": 46.7}}}, {"quantity": "the energy for the atom to leave with its ligands, in eV", "methods_and_checks": ["A model of a step in thermal atomic layer etching. Materials and reagents are varied systematically, so this pair needn't be a known or workable etch. Each value is the energy of its equation's right side less the left, so a large positive one is a very unfavourable step. What isn't in square brackets is a gas. Each gas is the one written molecule, though some would condense or form dimers, as those of Al and Ga do strongly. Plane-wave PAW DFT, with no zero-point terms. Learned potentials proposed the structures, r²SCAN+rVV10 converged them, and any other method is a single point on those. RPBE has no dispersion term, so can put a state that dispersion binds, as it does a large adsorbed molecule, far too high. This sort missed our check against the temperatures at which chlorosilanes and TiCl₄ begin to etch fluoride powders, which tests only an order. Over 17 cases, the energy of an atom's whole removal from one flat face in r²SCAN+rVV10 put 28 of 38 like pairs (74%) in the measured order, where the mark was 75% and chance gives 50%. Those cases rest on seven slabs, and no other ligand or sort of surface was tested. With two or more ligands on the atom, one search alone can miss a far lower form. "], "members": [{"member": "1", "note": "[Ga with 1 tfac] → [vacancy] + GaF₂(tfac). In r²SCAN+rVV10 the vacancy can heal by 1.1 eV.", "r²SCAN+rVV10": 5.06, "HSE06-D3(BJ)": 4.28, "rev-vdW-DF2": 3.79, "RPBE": 1.29, "ωB97M-V": 4.85}, {"member": "2", "note": "[Ga with 2 tfac] → [vacancy] + GaF(tfac)₂. By a learned potential, the surface with 2 tfac on its Ga atom and 2 F fewer is metastable by about 1.4 eV. In r²SCAN+rVV10 the vacancy can heal by 1.1 eV.", "r²SCAN+rVV10": 4.41, "HSE06-D3(BJ)": 3.56, "rev-vdW-DF2": 3.17, "RPBE": -0.29, "ωB97M-V": 4.26}, {"member": "3", "note": "[Ga with 3 tfac] → [vacancy] + Ga(tfac)₃. By a learned potential, the surface with 3 tfac on its Ga atom and 3 F fewer is metastable by about 3.4 eV. In r²SCAN+rVV10 the vacancy can heal by 1.1 eV.", "r²SCAN+rVV10": 3.04, "HSE06-D3(BJ)": 2.22, "rev-vdW-DF2": 1.88, "RPBE": -1.72, "ωB97M-V": 3.0}], "agreement": {"margin": 0.03, "all methods but RPBE": {"on_each_member's_sign": {"agree": 3, "disagree": 0}, "on_each_pair's_order": {"agree": 3, "disagree": 0}}, "all methods": {"on_each_member's_sign": {"agree": 1, "disagree": 2}, "on_each_pair's_order": {"agree": 3, "disagree": 0}}, "HSE06-D3(BJ) against r²SCAN+rVV10": {"on_each_member's_sign": {"agree": 3, "disagree": 0}, "on_each_pair's_order": {"agree": 3, "disagree": 0}, "mean_difference": -0.817, "mean_absolute_difference_as_percent_of_the_mean_size": 19.6, "mean_absolute_difference_in_changes_between_members_as_percent_of_their_mean_size": 3.5}, "rev-vdW-DF2 against r²SCAN+rVV10": {"on_each_member's_sign": {"agree": 3, "disagree": 0}, "on_each_pair's_order": {"agree": 3, "disagree": 0}, "mean_difference": -1.22, "mean_absolute_difference_as_percent_of_the_mean_size": 29.3, "mean_absolute_difference_in_changes_between_members_as_percent_of_their_mean_size": 5.4}, "ωB97M-V against r²SCAN+rVV10": {"on_each_member's_sign": {"agree": 3, "disagree": 0}, "on_each_pair's_order": {"agree": 3, "disagree": 0}, "mean_difference": -0.133, "mean_absolute_difference_as_percent_of_the_mean_size": 3.2, "mean_absolute_difference_in_changes_between_members_as_percent_of_their_mean_size": 8.4}, "RPBE against r²SCAN+rVV10": {"on_each_member's_sign": {"agree": 1, "disagree": 2}, "on_each_pair's_order": {"agree": 3, "disagree": 0}, "mean_difference": -4.41, "mean_absolute_difference_as_percent_of_the_mean_size": 105.8, "mean_absolute_difference_in_changes_between_members_as_percent_of_their_mean_size": 49.0}}}, {"quantity": "the energy of the whole removal from this site, in eV", "methods_and_checks": ["A model of a step in thermal atomic layer etching. Materials and reagents are varied systematically, so this pair needn't be a known or workable etch. Each value is the energy of its equation's right side less the left, so a large positive one is a very unfavourable step. What isn't in square brackets is a gas. Each gas is the one written molecule, though some would condense or form dimers, as those of Al and Ga do strongly. Plane-wave PAW DFT, with no zero-point terms. Learned potentials proposed the structures, r²SCAN+rVV10 converged them, and any other method is a single point on those. RPBE has no dispersion term, so can put a state that dispersion binds, as it does a large adsorbed molecule, far too high. This sort missed our check against the temperatures at which chlorosilanes and TiCl₄ begin to etch fluoride powders, which tests only an order. Over 17 cases, the energy of an atom's whole removal from one flat face in r²SCAN+rVV10 put 28 of 38 like pairs (74%) in the measured order, where the mark was 75% and chance gives 50%. Those cases rest on seven slabs, and no other ligand or sort of surface was tested. With two or more ligands on the atom, one search alone can miss a far lower form. "], "members": [{"member": "1", "note": "[surface] + Htfac → [vacancy] + GaF₂(tfac) + HF. In r²SCAN+rVV10 the vacancy can heal by 1.1 eV.", "r²SCAN+rVV10": 3.82, "HSE06-D3(BJ)": 3.32, "rev-vdW-DF2": 2.98, "RPBE": 1.71, "ωB97M-V": 3.59}, {"member": "2", "note": "[surface] + 2 Htfac → [vacancy] + GaF(tfac)₂ + 2 HF. In r²SCAN+rVV10 the vacancy can heal by 1.1 eV.", "r²SCAN+rVV10": 3.69, "HSE06-D3(BJ)": 3.22, "rev-vdW-DF2": 2.96, "RPBE": 1.91, "ωB97M-V": 3.4}, {"member": "3", "note": "[surface] + 3 Htfac → [vacancy] + Ga(tfac)₃ + 3 HF. In r²SCAN+rVV10 the vacancy can heal by 1.1 eV.", "r²SCAN+rVV10": 3.34, "HSE06-D3(BJ)": 2.96, "rev-vdW-DF2": 2.72, "RPBE": 2.1, "ωB97M-V": 3.02}], "agreement": {"margin": 0.03, "all methods but RPBE": {"on_each_member's_sign": {"agree": 3, "disagree": 0}, "on_each_pair's_order": {"agree": 2, "disagree": 0, "too_close_to_tell": 1}}, "all methods": {"on_each_member's_sign": {"agree": 3, "disagree": 0}, "on_each_pair's_order": {"agree": 0, "disagree": 3}}, "HSE06-D3(BJ) against r²SCAN+rVV10": {"on_each_member's_sign": {"agree": 3, "disagree": 0}, "on_each_pair's_order": {"agree": 3, "disagree": 0}, "mean_difference": -0.45, "mean_absolute_difference_as_percent_of_the_mean_size": 12.4, "mean_absolute_difference_in_changes_between_members_as_percent_of_their_mean_size": 25.0}, "rev-vdW-DF2 against r²SCAN+rVV10": {"on_each_member's_sign": {"agree": 3, "disagree": 0}, "on_each_pair's_order": {"agree": 2, "disagree": 0, "too_close_to_tell": 1}, "mean_difference": -0.73, "mean_absolute_difference_as_percent_of_the_mean_size": 20.2, "mean_absolute_difference_in_changes_between_members_as_percent_of_their_mean_size": 45.8}, "ωB97M-V against r²SCAN+rVV10": {"on_each_member's_sign": {"agree": 3, "disagree": 0}, "on_each_pair's_order": {"agree": 3, "disagree": 0}, "mean_difference": -0.28, "mean_absolute_difference_as_percent_of_the_mean_size": 7.7, "mean_absolute_difference_in_changes_between_members_as_percent_of_their_mean_size": 18.7}, "RPBE against r²SCAN+rVV10": {"on_each_member's_sign": {"agree": 3, "disagree": 0}, "on_each_pair's_order": {"agree": 0, "disagree": 3}, "mean_difference": -1.71, "mean_absolute_difference_as_percent_of_the_mean_size": 47.3, "mean_absolute_difference_in_changes_between_members_as_percent_of_their_mean_size": 181.3}}}, {"quantity": "the energy of the whole removal from the bulk crystal, in eV", "methods_and_checks": ["A model of a step in thermal atomic layer etching. Materials and reagents are varied systematically, so this pair needn't be a known or workable etch. Each value is the energy of its equation's right side less the left, so a large positive one is a very unfavourable step. What isn't in square brackets is a gas. Each gas is the one written molecule, though some would condense or form dimers, as those of Al and Ga do strongly. Plane-wave PAW DFT, with no zero-point terms. Learned potentials proposed the structures, r²SCAN+rVV10 converged them, and any other method is a single point on those. RPBE has no dispersion term, so can put a state that dispersion binds, as it does a large adsorbed molecule, far too high. This sort missed our check against the temperatures at which chlorosilanes and TiCl₄ begin to etch fluoride powders, which tests only an order. Over 17 cases, the energy of an atom's whole removal from one flat face in r²SCAN+rVV10 put 28 of 38 like pairs (74%) in the measured order, where the mark was 75% and chance gives 50%. Those cases rest on seven slabs, and no other ligand or sort of surface was tested. With two or more ligands on the atom, one search alone can miss a far lower form. "], "members": [{"member": "1", "note": "[Ga's share of the crystal] + Htfac → GaF₂(tfac) + HF.", "r²SCAN+rVV10": 1.99, "HSE06-D3(BJ)": 1.62, "rev-vdW-DF2": 1.46, "RPBE": 0.57, "ωB97M-V": 1.8}, {"member": "2", "note": "[Ga's share of the crystal] + 2 Htfac → GaF(tfac)₂ + 2 HF.", "r²SCAN+rVV10": 1.86, "HSE06-D3(BJ)": 1.52, "rev-vdW-DF2": 1.44, "RPBE": 0.77, "ωB97M-V": 1.61}, {"member": "3", "note": "[Ga's share of the crystal] + 3 Htfac → Ga(tfac)₃ + 3 HF.", "r²SCAN+rVV10": 1.51, "HSE06-D3(BJ)": 1.26, "rev-vdW-DF2": 1.2, "RPBE": 0.96, "ωB97M-V": 1.23}], "agreement": {"margin": 0.03, "all methods but RPBE": {"on_each_member's_sign": {"agree": 3, "disagree": 0}, "on_each_pair's_order": {"agree": 2, "disagree": 0, "too_close_to_tell": 1}}, "all methods": {"on_each_member's_sign": {"agree": 3, "disagree": 0}, "on_each_pair's_order": {"agree": 0, "disagree": 3}}, "HSE06-D3(BJ) against r²SCAN+rVV10": {"on_each_member's_sign": {"agree": 3, "disagree": 0}, "on_each_pair's_order": {"agree": 3, "disagree": 0}, "mean_difference": -0.32, "mean_absolute_difference_as_percent_of_the_mean_size": 17.9, "mean_absolute_difference_in_changes_between_members_as_percent_of_their_mean_size": 25.0}, "rev-vdW-DF2 against r²SCAN+rVV10": {"on_each_member's_sign": {"agree": 3, "disagree": 0}, "on_each_pair's_order": {"agree": 2, "disagree": 0, "too_close_to_tell": 1}, "mean_difference": -0.42, "mean_absolute_difference_as_percent_of_the_mean_size": 23.5, "mean_absolute_difference_in_changes_between_members_as_percent_of_their_mean_size": 45.8}, "ωB97M-V against r²SCAN+rVV10": {"on_each_member's_sign": {"agree": 3, "disagree": 0}, "on_each_pair's_order": {"agree": 3, "disagree": 0}, "mean_difference": -0.24, "mean_absolute_difference_as_percent_of_the_mean_size": 13.4, "mean_absolute_difference_in_changes_between_members_as_percent_of_their_mean_size": 18.8}, "RPBE against r²SCAN+rVV10": {"on_each_member's_sign": {"agree": 3, "disagree": 0}, "on_each_pair's_order": {"agree": 0, "disagree": 3}, "mean_difference": -1.02, "mean_absolute_difference_as_percent_of_the_mean_size": 57.1, "mean_absolute_difference_in_changes_between_members_as_percent_of_their_mean_size": 181.2}}}]}